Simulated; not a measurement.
{"formula": "Ti7TaC8", "space_group": "Fm-3m", "property": "shifts of the vibrations at Γ with pressure", "method": {"name": "harmonic modes at Γ, from force constants by perturbation theory in r²SCAN, in cells with 2% less and more volume, with the shape and atoms relaxed", "program": "The DFT code, with our own scripts for the modes and their slopes", "known_error": "In our only test on a metal, Sb, the slope was nearly twice the measured one, while in 14 insulators without moments, half of 62 measured slopes, all under 10 cm⁻¹ per GPa, were met within 0.4."}, "notes": ["A Grüneisen parameter is −d ln ν/d ln V, and a slope is that times the frequency over the bulk modulus, both at zero pressure and 0 K.", "In our tests, two codes' Grüneisen parameters differed by up to 0.15 for lines above 170 cm⁻¹, and mostly by up to 0.4 for those from 90 to 150, and none under 90 was compared.", "The k-points can move a metal's low modes far: in our tests a denser mesh raised one by half in one metal, and made a large imaginary one real in another.", "The values leave out spin–orbit coupling."], "caution": "Some of these results are doubtful; see the notes after them.", "structure": {"cell": {"a": 8.693}, "sites": [["Ti", "4a", 0, 0, 0], ["Ti", "24d", 0, 0.25, 0.25], ["Ta", "4b", 0.5, 0.5, 0.5], ["C", "8c", 0.25, 0.25, 0.25], ["C", "24e", 0.2489, 0, 0]], "relaxed_in": "r²SCAN", "starting_structure": "an ordered model of a disordered alloy, made by putting other elements into a structure from the Materials Project or the Crystallography Open Database and relaxing it with the learned potential PET-OMat"}, "values": {"highest_mode_slope_cm-1_per_GPa": 3.3, "highest_mode_gruneisen_parameter": 1.15, "least_gruneisen_parameter_of_modes_from_50_cm-1": 1.09, "modes": [{"frequency_cm-1": 177, "symmetry": "T1u", "allowed_in": "infrared", "gruneisen_parameter": 2.12, "slope_cm-1_per_GPa": 1.4, "kinetic_energy_and_motion": "Ta 61%, Ti 36%"}, {"frequency_cm-1": 238, "symmetry": "Eu", "allowed_in": "neither Raman nor infrared", "gruneisen_parameter": 2.41, "slope_cm-1_per_GPa": 2.1, "kinetic_energy_and_motion": "Ti 100%"}, {"frequency_cm-1": 253, "symmetry": "T2u", "allowed_in": "neither Raman nor infrared", "gruneisen_parameter": 2.19, "slope_cm-1_per_GPa": 2.0, "kinetic_energy_and_motion": "Ti 100%"}, {"frequency_cm-1": 275, "symmetry": "T1u", "allowed_in": "infrared", "gruneisen_parameter": 1.92, "slope_cm-1_per_GPa": 1.9, "kinetic_energy_and_motion": "Ti 98%"}, {"frequency_cm-1": 298, "symmetry": "T2u", "allowed_in": "neither Raman nor infrared", "gruneisen_parameter": 1.66, "slope_cm-1_per_GPa": 1.8, "kinetic_energy_and_motion": "Ti 100%"}, {"frequency_cm-1": 341, "symmetry": "T1u", "allowed_in": "infrared", "gruneisen_parameter": 2.07, "slope_cm-1_per_GPa": 2.6, "kinetic_energy_and_motion": "Ti 96%"}, {"frequency_cm-1": 439, "symmetry": "T1u", "allowed_in": "infrared", "gruneisen_parameter": 1.32, "slope_cm-1_per_GPa": 2.1, "kinetic_energy_and_motion": "Ti 94%"}, {"frequency_cm-1": 450, "symmetry": "A2u", "allowed_in": "neither Raman nor infrared", "gruneisen_parameter": 1.27, "slope_cm-1_per_GPa": 2.1, "kinetic_energy_and_motion": "Ti 100%"}, {"frequency_cm-1": 514, "symmetry": "T1u", "allowed_in": "infrared", "gruneisen_parameter": 1.73, "slope_cm-1_per_GPa": 3.3, "kinetic_energy_and_motion": "C 88%; stretches Ti–C"}, {"frequency_cm-1": 522, "symmetry": "T2u", "allowed_in": "neither Raman nor infrared", "gruneisen_parameter": 1.44, "slope_cm-1_per_GPa": 2.8, "kinetic_energy_and_motion": "C 100%; stretches Ti–C"}, {"frequency_cm-1": 550, "symmetry": "T1u", "allowed_in": "infrared", "gruneisen_parameter": 1.69, "slope_cm-1_per_GPa": 3.4, "kinetic_energy_and_motion": "C 92%; stretches Ti–C"}, {"frequency_cm-1": 573, "symmetry": "T2g", "allowed_in": "Raman", "gruneisen_parameter": 1.42, "slope_cm-1_per_GPa": 3.0, "kinetic_energy_and_motion": "C 100%; stretches Ti–C"}, {"frequency_cm-1": 573, "symmetry": "T1g", "allowed_in": "neither Raman nor infrared", "gruneisen_parameter": 1.39, "slope_cm-1_per_GPa": 2.9, "kinetic_energy_and_motion": "C 100%; stretches Ti–C"}, {"frequency_cm-1": 621, "symmetry": "T1u", "allowed_in": "infrared", "gruneisen_parameter": 1.26, "slope_cm-1_per_GPa": 2.9, "kinetic_energy_and_motion": "C 99%"}, {"frequency_cm-1": 636, "symmetry": "Eg", "allowed_in": "Raman", "gruneisen_parameter": 1.49, "slope_cm-1_per_GPa": 3.5, "kinetic_energy_and_motion": "C 100%; stretches Ta–C and Ti–C"}, {"frequency_cm-1": 732, "symmetry": "T2g", "allowed_in": "Raman", "gruneisen_parameter": 1.09, "slope_cm-1_per_GPa": 2.9, "kinetic_energy_and_motion": "C 100%; stretches Ti–C"}, {"frequency_cm-1": 792, "symmetry": "A1g", "allowed_in": "Raman", "gruneisen_parameter": 1.15, "slope_cm-1_per_GPa": 3.3, "kinetic_energy_and_motion": "C 100%; stretches Ta–C and Ti–C"}], "bulk_modulus_GPa": 272}, "ground_state": {"method": "r²SCAN", "program": "dft", "energy_above_hull_meV_per_atom": 0, "magnetic_order": "none"}, "notes_on_the_results": {"notes": ["If it's really a metal, free electrons largely hide the infrared lines.", "A separate calculation of its harmonic spectrum, by frozen waves, found no imaginary mode at its own wavevectors."]}, "run_times": {"this_property": ["r²SCAN relaxation in a fixed cell, 3 runs (16 atoms, 8×8×8 k-mesh): from 8 s (2 steps) to 9 s (3 steps) on 16 vCPUs (AMD EPYC), summing to 26 s.", "r²SCAN DFPT Γ-point phonons with their ground state, 3 runs (16 atoms, 8×8×8 k-mesh): 12 to 22 min each on 16 vCPUs, summing to 49 min.", "Together these used 13 vCPU-hours."]}}